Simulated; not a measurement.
{"material": "amorphous Ge₄₀Si₂₃S₃₇", "family": "infrared chalcogenide glasses", "design": {"base": "Ge", "second": "S", "second_percent": 37, "third": "Si", "third_percent": 23, "fourth": null, "fourth_percent": 0}, "nominal_atomic_percent": {"Ge": 40.0, "S": 37.0, "Si": 23.0}, "method": "One cell of this glass, which learned potentials quenched from the melt and DFT then relaxed. One cell's values scatter about the glass's. The melts were cooled under a load, which was chosen to bring six trial glasses near their measured densities. So fast a quench leaves more disorder than a real glass has, and the composition may really crystallise or unmix. VASP then calculated the cells in r²SCAN+rVV10 at one k-point, without spin. A cell counts as relaxed if no force is over 0.15 eV/Å. A learned potential proposes how the ions follow a strain or a field, and directions in which it slides are pinned. That can leave one cell's modulus a fifth too high. The moduli are Voigt's averages, an upper bound. Neighbours are counted within 0.4 Å of the sum of their covalent radii but not across four-membered rings, and their means are over the atoms. The mean bond length averages each kind of bond's median. The formation energy is from the elements' crystals and molecules, whose runs had their own cutoff and k-meshes, with no correction. The electrons' responses are plain r²SCAN's. The spectrum is of independent electrons on a finer mesh, with the empty bands raised by HSE06's shift. Tauc's line is fitted where α is 100,000 to 400,000 per cm. The index is at 1550 nm, from that spectrum alone. The index leaves out the defects' absorption, below the Tauc gap or under 0.25 eV in r²SCAN. A nearly gapless cell's index can be a fifth from the others'.", "check_against_measurements": {"summary": "Against measurements on chalcogenide films and glasses, this method's mean error, and its root-mean-square error in a change, were: density 3% low and 4% (32 cases, and 1 with no value); Young's modulus 14% low and 20% (32 cases); index 7% high and 11% (18 cases); dielectric constant κ 4% high and 24% (8 cases, and 2 with no value); Tauc gap 22% low and 29% (27 cases). Over amorphous materials of all sorts, they were 1% high and 2% for 50 bond lengths, and 1% high and 13% for 53 coordination numbers. Between like materials the Tauc gap did no better than predicting no change. There were too few cases to judge dielectric constant κ. No formation energy or thermal conductivity was compared.", "properties": {"density": {"bar": "met", "least_change_taken_as_resolved": "10%"}, "Young's modulus": {"bar": "missed, with an error in a change of 20%, against a bar of 13% and 44% for predicting no change", "least_change_taken_as_resolved": "22%"}, "refractive index": {"bar": "missed, with an error in a change of 11%, against a bar of 3.5% and 22% for predicting no change", "least_change_taken_as_resolved": "13%"}, "mean bond length": {"bar": "missed, with an error in a change of 2.7% among films, against a bar of 2% and 22% for predicting no change", "least_change_taken_as_resolved": "4%"}, "mean coordination number": {"bar": "missed, with an error in a change of 13% (15% among films), against a bar of 10% and 69% for predicting no change", "least_change_taken_as_resolved": "17%"}}, "failed": {"Tauc gap, between like materials": "an error in a change of 29%, against a bar of 9% and 24% for predicting no change"}}, "atoms_in_the_cell": {"Ge": 40, "S": 37, "Si": 23}, "density_g_per_cm3": 3.222, "youngs_modulus_gpa": 47.577, "mean_coordination": 3.24, "mean_bond_length_angstrom": 2.329, "formation_energy_ev_per_atom": -0.18, "static_dielectric_constant": 12.022, "refractive_index": 3.029, "tauc_gap_ev": 1.34, "bulk_modulus_gpa": 29.35, "shear_modulus_gpa": 19.343, "electronic_dielectric_constant": 8.345, "hse06_gap_between_levels_at_gamma_ev": 1.036, "failures": [], "structure_from_the_learned_potential": {"cubic_cell_side_angstrom": 13.474, "positions_angstrom": {"Ge": [[10.996, 4.91, 7.146], [9.379, 2.217, 0.599], [7.217, 13.293, 2.95], [1.358, 13.248, 7.253], [9.264, 0.966, 3.987], [6.237, 2.122, 2.799], [4.012, 2.339, 1.773], [11.156, 13.09, 3.364], [11.613, 2.834, 1.516], [3.408, 4.321, 0.416], [2.994, 1.661, 7.803], [7.489, 5.681, 0.419], [9.116, 5.455, 12.01], [11.686, 13.324, 12.096], [9.29, 3.028, 11.756], [7.843, 3.707, 1.865], [9.646, 12.035, 12.866], [5.184, 5.736, 12.84], [2.53, 2.578, 3.746], [1.077, 12.304, 4.987], [11.77, 9.807, 2.169], [0.349, 10.684, 0.968], [5.727, 1.706, 5.188], [12.71, 4.351, 5.286], [9.729, 9.536, 12.295], [2.772, 8.288, 12.04], [8.036, 7.659, 1.848], [12.764, 12.482, 10.136], [9.886, 3.415, 3.327], [11.518, 5.876, 12.667], [11.546, 2.224, 11.327], [12.842, 0.876, 2.142], [10.289, 8.336, 0.991], [5.96, 12.685, 5.795], [0.68, 9.608, 12.261], [0.045, 13.046, 0.25], [10.439, 11.68, 1.631], [12.675, 3.718, 12.921], [8.057, 0.109, 0.581], [0.656, 1.105, 4.163]], "S": [[13.42, 9.806, 7.782], [4.292, 8.424, 10.423], [3.53, 0.267, 1.039], [3.936, 11.991, 4.788], [5.364, 8.808, 5.395], [10.166, 3.137, 8.256], [8.353, 6.476, 3.734], [4.729, 6.133, 3.288], [11.257, 6.339, 1.357], [12.142, 5.942, 8.855], [3.039, 12.176, 11.592], [3.732, 2.736, 5.693], [1.16, 7.009, 10.643], [5.887, 2.829, 10.113], [2.442, 10.706, 1.831], [2.139, 1.849, 11.47], [6.402, 9.195, 2.124], [3.513, 10.126, 7.824], [6.669, 6.377, 9.262], [12.516, 2.017, 5.46], [9.242, 9.52, 4.949], [6.396, 0.716, 12.633], [4.868, 0.18, 7.982], [1.554, 4.563, 3.483], [9.09, 6.022, 6.632], [4.088, 7.561, 0.194], [1.074, 4.476, 6.822], [9.63, 7.882, 9.123], [1.417, 7.38, 2.144], [11.816, 7.605, 5.06], [10.072, 11.217, 8.068], [6.888, 2.833, 6.796], [7.637, 8.774, 11.816], [1.917, 9.126, 4.963], [3.599, 5.064, 9.374], [7.979, 0.437, 9.38], [9.228, 0.425, 6.224]], "Si": [[12.736, 7.707, 11.567], [11.849, 10.594, 9.06], [10.949, 12.797, 6.874], [1.652, 11.075, 8.32], [2.644, 8.934, 2.963], [12.09, 2.495, 8.995], [12.152, 11.793, 5.122], [9.664, 7.417, 5.117], [1.584, 3.72, 12.401], [4.915, 6.378, 10.484], [0.09, 4.351, 8.673], [2.844, 5.763, 2.271], [11.359, 9.657, 4.536], [3.681, 10.09, 5.713], [8.23, 7.142, 10.541], [11.065, 8.846, 10.376], [12.678, 0.386, 8.152], [4.904, 8.29, 3.359], [1.688, 4.898, 10.345], [7.428, 1.684, 11.049], [1.308, 11.32, 10.624], [6.422, 1.596, 8.452], [2.182, 0.211, 12.864]]}}, "structure_relaxed_by_dft": {"cubic_cell_side_angstrom": 13.465, "positions_angstrom": {"Ge": [[10.986, 4.914, 7.131], [9.353, 2.255, 0.522], [7.227, 13.18, 2.947], [1.459, 13.321, 7.574], [9.277, 0.979, 4.032], [6.332, 2.067, 2.766], [4.105, 2.368, 1.757], [11.222, 13.123, 3.407], [11.47, 2.865, 1.65], [3.442, 4.304, 0.37], [3.046, 1.844, 7.921], [7.555, 5.558, 0.483], [9.105, 5.433, 11.976], [11.616, 13.319, 12.114], [9.26, 2.992, 11.668], [8.066, 3.677, 2.063], [9.604, 11.996, 12.876], [5.265, 5.685, 12.811], [2.609, 2.736, 3.718], [1.132, 12.712, 5.268], [11.768, 9.73, 2.107], [0.265, 10.679, 0.872], [5.647, 1.778, 5.127], [12.706, 4.423, 5.288], [9.706, 9.494, 12.297], [2.761, 8.223, 12.048], [7.978, 7.621, 1.826], [12.745, 12.386, 10.216], [10.002, 3.502, 3.759], [11.501, 5.806, 12.665], [11.537, 2.235, 11.297], [12.849, 0.948, 2.125], [10.198, 8.297, 0.986], [5.607, 12.775, 5.756], [0.648, 9.505, 12.237], [0.019, 13.056, 0.239], [10.644, 11.763, 1.583], [12.654, 3.649, 13.004], [8.06, 0.145, 0.592], [0.722, 1.309, 4.077]], "S": [[0.017, 9.773, 7.798], [4.277, 8.412, 10.425], [3.473, 0.287, 1.103], [3.394, 12.015, 4.759], [5.305, 9.132, 5.193], [10.196, 3.0, 8.077], [8.256, 6.564, 3.801], [4.688, 6.233, 3.284], [11.148, 6.284, 1.366], [12.061, 5.843, 8.999], [3.067, 12.11, 11.643], [3.722, 2.897, 5.727], [1.187, 6.955, 10.617], [5.903, 2.783, 10.02], [2.283, 10.77, 1.875], [2.135, 1.799, 11.463], [6.378, 9.223, 1.976], [3.479, 10.066, 7.778], [6.661, 6.392, 9.233], [12.581, 2.032, 5.505], [9.365, 9.586, 4.883], [6.379, 0.74, 12.622], [4.82, 0.192, 7.977], [1.558, 4.684, 3.426], [9.1, 6.109, 6.655], [4.13, 7.504, 0.184], [1.07, 4.625, 6.844], [9.612, 7.9, 9.114], [1.389, 7.401, 1.939], [11.844, 7.549, 4.993], [10.175, 11.08, 8.0], [7.007, 2.69, 6.716], [7.594, 8.797, 11.76], [1.792, 8.949, 4.892], [3.6, 5.058, 9.387], [7.999, 0.358, 9.371], [9.24, 0.073, 6.172]], "Si": [[12.725, 7.591, 11.516], [11.89, 10.5, 9.093], [11.079, 12.685, 6.856], [1.672, 11.045, 8.402], [2.545, 8.927, 2.866], [12.093, 2.456, 8.948], [12.326, 11.74, 5.08], [9.68, 7.46, 5.096], [1.579, 3.678, 12.392], [4.93, 6.371, 10.48], [0.082, 4.326, 8.664], [2.863, 5.812, 2.165], [11.482, 9.618, 4.469], [3.443, 10.039, 5.669], [8.21, 7.148, 10.531], [11.053, 8.783, 10.396], [12.676, 0.309, 8.258], [4.839, 8.385, 3.218], [1.681, 4.849, 10.342], [7.414, 1.638, 11.001], [1.328, 11.265, 10.699], [6.484, 1.525, 8.4], [2.196, 0.183, 12.872]]}}, "run_times": ["melt and quench on a learned NEP in LAMMPS, and an anneal on PET-MAD-S 1.6, 6 runs (100 atoms): 1,095 to 1,325 s each on 4 vCPUs (AMD EPYC).", "r²SCAN+rVV10 relaxation in VASP, 6 runs (100 atoms): 246 to 749 s each on 16 vCPUs (AMD EPYC, Intel Xeon).", "r²SCAN response to a field in VASP, 4 runs (100 atoms): 1,038 to 2,689 s each on 16 vCPUs (AMD EPYC, Intel Xeon).", "r²SCAN+rVV10 force constants in VASP, 4 runs (100 atoms): 375 to 799 s each on 16 vCPUs (AMD EPYC, Intel Xeon).", "r²SCAN+rVV10 elastic constants in VASP, 6 runs (100 atoms): 681 to 1,419 s each on 16 vCPUs (AMD EPYC).", "HSE06 levels in VASP, 4 runs (100 atoms): 96 to 146 s each on 16 vCPUs (AMD EPYC, Intel Xeon).", "r²SCAN optical spectrum in VASP, 4 runs (100 atoms): 305 to 348 s each on 16 vCPUs (Intel Xeon)."]}